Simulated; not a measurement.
{"formula": "Ca2WO5", "space_group": "P2_1/c", "property": "relaxed structure and formation energy", "method": {"name": "r²SCAN", "program": "dft", "known_error": "On oxides and halides in our tests, it missed measured formation enthalpies by 0.07 eV per atom and volumes by 1% on average. Its competing phases and elements may have used one too. Put on one zero, their energies agreed within 0.13 meV per atom in nine of ten, but about one magnetic run in fifty ended in another state."}, "notes": ["A learned potential took the relaxation's first steps, and DFT finished it. No distortion of lower symmetry was looked for, except any that an order of spins or orbitals brings, so the crystal may be unstable against one.", "The values with spin–orbit coupling rest on a further run, with no atom moved. All the others leave it out.", "The hull is built from a list of measured and predicted phases of these elements, in the same method. Most of those were relaxed by a learned potential and then loosely by DFT, which in a few left the potential's cell as it was.", "In our tests the cohesive energies of 22 transition metals missed by 0.4 eV per atom on average, and a compound carries its elements' errors in proportion.", "A label such as Ca1 counts that element's sites, in the structure's order.", "The formation energy is relative to fcc Ca, bcc W and O₂ molecules.", "The relaxed crystal is itself among the listed phases, one from the Materials Project.", "In a wide-gap oxide of Ti, V, Nb, Ta, Mo or W, the gap in r²SCAN is typically 0 to 15% below the measured edge of absorption, by our tests."], "structure": {"cell": {"a": 7.435, "b": 5.285, "c": 11.062, "beta": 109.11}, "sites": [["Ca", "4e", 0.1542, 0.0812, 0.3137], ["Ca", "4e", 0.3406, 0.5103, 0.1292], ["W", "2a", 0, 0, 0], ["W", "2b", 0.5, 0, 0], ["O", "4e", 0.0055, 0.229, 0.6126], ["O", "4e", 0.1139, 0.7033, 0.6457], ["O", "4e", 0.2511, 0.1277, 0.0003], ["O", "4e", 0.3929, 0.6926, 0.9276], ["O", "4e", 0.4438, 0.1538, 0.8332]], "relaxed_in": "r²SCAN", "before_relaxation": {"source": "a calculated one from the Materials Project", "space_group": "P2_1/c", "cell": {"a": 7.448, "b": 5.299, "c": 11.096, "beta": 109.11}, "sites": [["Ca", "4e", 0.1543, 0.0825, 0.3136], ["Ca", "4e", 0.3405, 0.5105, 0.1286], ["W", "2a", 0, 0, 0], ["W", "2b", 0.5, 0, 0], ["O", "4e", 0.005, 0.2282, 0.6122], ["O", "4e", 0.1144, 0.7026, 0.646], ["O", "4e", 0.251, 0.1287, 0.0001], ["O", "4e", 0.3925, 0.6919, 0.928], ["O", "4e", 0.4437, 0.1529, 0.833]]}}, "values": {"formation_energy_eV_per_atom": -2.954, "energy_above_hull_meV_per_atom": 41, "cohesive_energy_eV_per_atom": 6.25, "band_gap_eV": 3.22, "gap_is_direct": true, "least_direct_gap_eV": 3.22, "density_g_per_cm3": 5.56, "volume_Å3_per_atom": 12.83, "magnetic_order": "none", "formation_energy_with_spin_orbit_eV_per_atom": -2.947, "band_gap_with_spin_orbit_eV": 3.16, "least_direct_gap_with_spin_orbit_eV": 3.16, "dimensions_of_bonding": 3, "is_polar": false, "nearest_neighbours_Å": {"W–O": 1.87, "Ca–O": 2.3}, "neighbours": {"Ca1": "7 O at 2.32 to 2.52 Å", "Ca2": "7 O at 2.30 to 2.75 Å [1 more O at 3.26 Å]", "W1 and W2": "6 O at 1.87 to 1.98 Å [WO₆ octahedron, angles 86 to 94°]", "O1": "1 W at 1.89 Å and 3 Ca (1 at 2.32, 1 at 2.36 and 1 at 2.75 Å)", "O2, O4 and O5": "1 W at 1.87 to 1.93 Å and 3 Ca at 2.30 to 2.57 Å", "O3": "2 W at 1.97 and 1.98 Å (140° apart) and 2 Ca at 2.44 and 2.48 Å"}, "shortest_distances_of_other_pairs_Å": {"Ca–W": 3.31, "Ca–Ca": 3.34, "W–W": 3.72}, "lowest_mixture_of_other_formulas": [{"formula": "Ca3WO6", "space_group": "R-3", "share_of_atoms": 0.625, "formation_energy_eV_per_atom": -3.067, "structure_is_from": "the Materials Project"}, {"formula": "CaWO4", "space_group": "I4_1/a", "share_of_atoms": 0.375, "formation_energy_eV_per_atom": -2.876, "structure_is_from": "the Materials Project"}], "energy_above_that_mixture_meV_per_atom": 41}, "notes_on_the_results": {"notes": ["Through its 7 O, Ca1 shares edges with 6 Ca and 3 W, and corners with 1 Ca and 2 W. Through its 7 O, Ca2 shares edges with 5 Ca and 3 W, and corners with 3 Ca and 2 W. Through its 6 O, each W shares edges with 6 Ca, and corners with 4 Ca and 2 W (W–O–W 140°).", "The Ca₃WO₆ in the mixture lies 8 meV per atom below a measured form, which is in space group P2_1/c (COD 1563081).", "Learned potentials relaxed some other structures of this formula and put them higher, and DFT didn't calculate them, so one may still be lower. The nearest are in space groups Pnma and Ima2, and are estimated to lie about 25 and 245 meV per atom higher.", "No moments survive from a start with parallel spins.", "The band gap is direct, at Γ."]}, "run_times": {"relaxation_and_ground_state": ["The learned potential PET-MAD, first guess at the structure, which DFT may not use (32 atoms): 9 s on 4 vCPUs (Intel Xeon).", "r²SCAN single point, 2 runs (32 atoms): 10 s (24 k-points, spin-polarised) and 12 s (96 k-points) on 16 vCPUs (AMD EPYC).", "r²SCAN single point (32 atoms, 18 k-points): 13 s on 4 vCPUs (AMD EPYC).", "r²SCAN relaxation (32 atoms, 24 k-points, 5 steps): 10 s on 16 vCPUs (AMD EPYC).", "r²SCAN single point with band energies (32 atoms, 24 k-points, bands at 60 k-points): 18 s on 16 vCPUs (AMD EPYC).", "r²SCAN single point with band energies (32 atoms, 24 k-points, bands at 5 k-points): 18 s on 4 vCPUs (AMD EPYC).", "r²SCAN+SOC single point with band energies (32 atoms, 18 k-points, bands at 11 k-points): 23 s on 16 vCPUs (AMD EPYC).", "Together these used 22 vCPU-minutes."]}}